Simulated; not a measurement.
{"fragment": "CH2C(C)CO", "formula": "C4H2O", "face": "Ru(10-15)", "about": "Part of a network of reactions for the thermal atomic layer deposition of Ru on itself. The slab was cut from the crystal at rev-vdW-DF2's lattice (a = 2.711, c = 4.276 Å), and is 7.2 Å thick, with its lowest 50% of atoms held. It has narrow (0001) terraces, between steps of both close-packed sorts. In rev-vdW-DF2's tests of this slab with Cl, CO and an adatom, a finer k-mesh than the energies' moved an energy of adsorption by up to 0.01 eV (0.6%), a wider cell (where the site was the same) by 0.01 eV (0.6%), and more held layers by 0.13 eV (7.0%), where the percentages are of those energies' mean size.", "method": "Plane-wave PAW DFT. rev-vdW-DF2 made the structures and vibrations, from starts that learned potentials proposed, and r²SCAN+rVV10, optB88-vdW and RPBE are single points on those structures. optB88-vdW is close kin to rev-vdW-DF2, so their agreement shows little, and RPBE has no dispersion, so it binds large fragments too weakly. A star marks what is adsorbed. Each fragment is alone in its cell on a clean face, where a film that grows is crowded and rough. Energies are electronic, with no zero-point energy unless they say so. The slab is Ru80, with its lowest 40 atoms held, in a cell of 1.35 nm² by 22.5 Å, with a dipole correction. Its k-mesh is 2×2 shifted for structures and 3×3 for energies, which are extrapolated from a Gaussian smearing of 0.2 eV. Each energy had a search for lower electronic states. rev-vdW-DF2's also tested for a magnet, and the other methods have spin only where it found one. Free molecules and solids were relaxed in rev-vdW-DF2 too, in cells and meshes of their own, and each method has one cutoff for them and the slab. Atoms count as bonded within 1.22 times the sum of their covalent radii plus 0.1 Å, and hollows of different stacking aren't told apart. Wavenumbers are with the slab held still, so by the reduced mass the stretch of a bond to one of its atoms is too low, by up to about half where that atom is much the lighter.", "search": "The learned potential PET-MAD relaxed 112 starts, which were made by docking it at random sites. It then tried 96 changes to the lowest. Another learned potential relaxed 144 more starts. DFT relaxed 5 of the proposed structures.", "known_errors": ["Against 9 binding energies of H, O and small molecules on Ru, Rh and Ir, derived from measurements, the mean absolute error was 0.33 eV (29% of the mean size) in rev-vdW-DF2, 0.49 (43%) in r²SCAN+rVV10, 0.33 (29%) in optB88-vdW and 0.29 (25%) in RPBE. In rev-vdW-DF2, all of them were too strong. RPBE's error is mostly that of NH₃ and two alkanes, which it binds too weakly or not at all. In rev-vdW-DF2, 7 differences between them of over 0.2 eV (0.61 on average) were 25% off, and 100% had the right sign. So rev-vdW-DF2 missed our pass mark (0.2 eV and 25%, with differences under 50% off and 85% right in sign). Trends between faces are barely tested. No measured case had a halogen, a precursor or a large ligand, or was on Mo or a compound.", "A random 75 early fragments were searched again, about three times as hard and from another seed. In rev-vdW-DF2 that found a state over 0.1 eV lower (3% of a mean formation energy) in 6 of them, by at most 0.8 eV. The larger ones among them had had about 50 to 65 starts on PET-MAD, where later ones have 112."], "first_starts_that_became_something_else_on_PET-MAD": {"CH2CC* + CO*": 3, "cyclo[C(CO)CCH2]*": 1, "CCH2CCO*": 1, "CCCH2CO*": 1}, "formation_energy_eV": {"reaction": "4 CH4(g) + H2O(g) → CH2C(C)CO* + 8 H2(g)", "rev-vdW-DF2": 3.64, "r²SCAN+rVV10": 3.99, "optB88-vdW": 3.78, "RPBE": 5.63, "range": "1.99 eV, 47% of their mean size (0.35 eV without RPBE)", "signs": "agree"}, "in_rev-vdW-DF2": {"bonded": "C to 3 Ru (×2); C to 2 Ru; C to 1 Ru; O to 2 Ru", "bonds_to_the_slab_Å": {"C1–Ru(s)": [1.98, 2.05, 2.08], "C2–Ru(s)": [2.29, 2.53], "C3–Ru(s)": [2.11], "C6–Ru(s)": [2.07, 2.25, 2.52], "O7–Ru(s)": [2.19, 2.26]}, "own_bonds_Å": {"C1–C2": 1.46, "C2–C3": 1.46, "C3–H4": 1.1, "C3–H5": 1.1, "C2–C6": 1.48, "C6–O7": 1.35}, "bader_charge_e": -1.38, "bader_charges_e": {"C1": -0.51, "C2": -0.07, "C3": -0.18, "H4": 0.05, "H5": 0.03, "C6": 0.33, "O7": -1.03}, "work_function_eV": {"clean": 4.87, "with_it": 4.77}, "d_band_centre_of_the_bonded_atoms_when_clean_eV": -1.47, "largest_move_of_a_slab_atom_Å": 0.19, "wavenumbers_cm-1": "173 267 276 321 343 395 435 472 548 591 609 661 868 899 954 1043 1159 1249 1380 2953 3031", "poses_and_their_eV_above_it_on_the_structures_mesh": [["C to 3 Ru (×2); C to 2 Ru; C to 1 Ru; O to 2 Ru", 0.0], ["C to 3 Ru; C to 2 Ru; C to 1 Ru (×2)", 0.05], ["C to 4 Ru; C to 2 Ru; C to 1 Ru; C to 3 Ru; O to 1 Ru", 0.11], ["C to 3 Ru; C to 2 Ru (×2); C to 1 Ru; O to 1 Ru", 0.22], ["C to 4 Ru; C to 1 Ru (×2); C to 2 Ru; O to 1 Ru", 0.47]], "structure_Å": "C1 0.00 0.00 0.00; C2 0.68 -1.04 0.77; C3 1.85 -0.80 1.61; H4 2.11 -1.60 2.30; H5 1.86 0.20 2.08; C6 0.25 -2.40 0.40; O7 1.06 -3.45 0.66; Ru(s) 0.65 -1.28 -1.51; Ru(s) 0.34 1.45 -1.41; Ru(s) -1.86 -0.16 -0.65; Ru(s) 3.05 -0.96 -0.12; Ru(s) 0.88 -4.00 -1.45; Ru(s) -1.47 -2.84 -0.66; Ru(s) 3.17 -3.70 -0.13"}, "run_times": ["a search for a fragment's poses with the learned potential PET-MAD (87 atoms): 560 s on 16 vCPUs (AMD EPYC).", "relaxations with a learned potential, and not DFT (87 atoms): 18 s on one shared H100.", "rev-vdW-DF2 relaxation of a slab, 6 runs (80 to 87 atoms): 45 to 173 s each on 16 vCPUs (AMD EPYC, Intel Xeon).", "rev-vdW-DF2 single point on a slab, with a search for lower electronic states, 4 runs (80 to 87 atoms): 29 to 622 s each on 16 vCPUs (AMD EPYC, Intel Xeon).", "r²SCAN+rVV10 single point on a slab, with a search for lower electronic states, 2 runs (80 to 87 atoms): 156 to 187 s each on 16 vCPUs (AMD EPYC).", "optB88-vdW single point on a slab, with a search for lower electronic states, 2 runs (80 to 87 atoms): 54 to 184 s each on 16 vCPUs (AMD EPYC, Intel Xeon).", "RPBE single point on a slab, with a search for lower electronic states, 2 runs (80 to 87 atoms): 37 to 89 s each on 16 vCPUs (AMD EPYC, Intel Xeon).", "rev-vdW-DF2 force constants of an adsorbate by finite differences in the DFT code, 2 runs (87 atoms): 496 to 563 s each on 16 vCPUs (AMD EPYC, Intel Xeon)."]}